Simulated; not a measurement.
{"formula": "PbTc2O3F6", "space_group": "P-3m1", "property": "relaxed structure and formation energy", "method": {"name": "r²SCAN", "program": "dft", "known_error": "On oxides and halides in our tests, it missed measured formation enthalpies by 0.07 eV per atom and volumes by 1% on average. Its competing phases and elements may have used any of our builds. Put on one zero, their energies agreed within 0.13 meV per atom in nine of ten, but about one magnetic run in fifty ended in another state."}, "notes": ["A learned potential took the relaxation's first steps, and DFT finished it. No distortion of lower symmetry was looked for, except any that an order of spins or orbitals brings, so the crystal may be unstable against one.", "The values with spin–orbit coupling rest on a further run, with no atom moved and the spins started along c. All the others leave it out. In our tests on four compounds of Pb, formation energies lay 0.12 eV per atom below measured enthalpies on average without the coupling, and 0.03 below with it.", "The hull is built from a list of measured and predicted phases of these elements, in the same method. Most of those were relaxed by a learned potential and then loosely by DFT, which in a few left the potential's cell as it was.", "In our tests the cohesive energies of 22 transition metals missed by 0.4 eV per atom on average, and a compound carries its elements' errors in proportion.", "Without spin–orbit coupling, which lowers free atoms of Tl, Pb, Bi and Po, the cohesive energy is too high.", "The density takes Tc's mass number as 98.", "The states at the Fermi level are averaged over about 0.1 eV.", "The formation energy is relative to fcc Pb, hcp Tc, O₂ molecules and F₂ molecules.", "Our list of phases has no other structure of this formula, so none was compared.", "Technetium has no stable isotope, so this crystal is radioactive.", "Without a U, r²SCAN can turn an insulating oxide or halide with moments into a metal.", "r²SCAN can give a metal moments that are too large, or that the real one lacks, and can choose the wrong order."], "caution": "Some of these results are doubtful; see the notes after them.", "structure": {"cell": {"a": 5.551, "c": 7.705}, "sites": [["Pb", "1a", 0, 0, 0], ["Tc", "2d", "1/3", "2/3", 0.3858], ["O", "3f", 0.5, 0, 0.5], ["F", "6i", 0.1789, 0.8211, 0.2198]], "relaxed_in": "r²SCAN", "before_relaxation": {"source": "a calculated one from the Alexandria database", "space_group": "P-3m1", "cell": {"a": 5.637, "c": 7.728}, "sites": [["Pb", "1a", 0, 0, 0], ["Tc", "2d", "1/3", "2/3", 0.3854], ["O", "3f", 0.5, 0, 0.5], ["F", "6i", 0.1791, 0.8209, 0.2174]]}}, "values": {"formation_energy_eV_per_atom": -2.164, "energy_above_hull_meV_per_atom": 4, "cohesive_energy_eV_per_atom": 4.59, "band_gap_eV": 0.0, "states_at_fermi_level_per_eV_per_atom": 0.21, "unenhanced_sommerfeld_coefficient_mJ_per_K2_per_mol_of_atoms": 0.49, "density_g_per_cm3": 4.56, "volume_Å3_per_atom": 17.13, "magnetic_order": "ferromagnetic", "kind_of_order_is_decided_in_this_method": false, "net_moment_μB_per_formula_unit": 0.67, "formation_energy_with_spin_orbit_eV_per_atom": -2.13, "band_gap_with_spin_orbit_eV": 0.0, "states_at_fermi_level_with_spin_orbit_per_eV_per_atom": 0.23, "dimensions_of_bonding": 3, "is_polar": false, "nearest_neighbours_Å": {"Tc–O": 1.83, "Tc–F": 1.96, "Pb–F": 2.41}, "neighbours": {"Pb": "6 F at 2.41 Å [PbF₆ octahedron, angles 76 to 104°]", "Tc": "3 O at 1.83 Å and 3 F at 1.96 Å [TcO₃F₃ octahedron, angles 82 to 99°]", "O": "2 Tc at 1.83 Å (180° apart)", "F": "1 Tc at 1.96 Å and 1 Pb at 2.41 Å (Tc–F–Pb 176°)"}, "shortest_distances_of_other_pairs_Å": {"Tc–Tc": 3.66}, "lowest_mixture_of_other_formulas": [{"formula": "Pb2TcF8", "space_group": "C2/m", "share_of_atoms": 0.458, "formation_energy_eV_per_atom": -2.547, "structure_is_from": "Alexandria"}, {"formula": "TcO2F", "space_group": "Ima2", "share_of_atoms": 0.4, "formation_energy_eV_per_atom": -1.829, "structure_is_from": "Alexandria"}, {"formula": "Tc2O5F4", "space_group": "P2_1/c", "share_of_atoms": 0.092, "formation_energy_eV_per_atom": -1.763, "structure_is_from": "the Materials Project"}, {"formula": "TcOF4", "space_group": "C2/c", "share_of_atoms": 0.05, "formation_energy_eV_per_atom": -2.143, "structure_is_by_analogy": true}], "energy_above_that_mixture_meV_per_atom": 4}, "notes_on_the_results": {"notes": ["Through its 6 F, Pb shares corners with 6 Tc. Through its 3 O and 3 F, Tc shares corners with 3 Pb and 3 Tc (Tc–O–Tc 180°).", "The relaxed crystal is itself among the listed phases, one from Alexandria.", "The magnetic order is undecided, since the lowest states are too close to rank with confidence."]}, "run_times": {"relaxation_and_ground_state": ["The learned potential PET-MAD, first guess at the structure, which DFT may not use (12 atoms): 13 s on 4 vCPUs (AMD EPYC).", "r²SCAN single point, 4 runs (12 atoms): from 8 s (48 k-points, spin-polarised) to 15 s (144 k-points, spin-polarised, light settings) on 4 vCPUs, summing to 45 s.", "r²SCAN single point, 9 runs (spin-polarised): from 5 s to 22 s (both of those: 24 atoms, 72 k-points, light settings) on 16 vCPUs, summing to 1.8 min.", "r²SCAN relaxation (12 atoms, 240 k-points, spin-polarised, 6 steps): 7 s on 16 vCPUs (AMD EPYC).", "r²SCAN single point with band energies (12 atoms, 486 k-points, bands at 131 k-points, spin-polarised): 10 s on 16 vCPUs (AMD EPYC).", "r²SCAN single point with density of states (12 atoms, 108 k-points, 864-point k-mesh for the density of states, spin-polarised): 18 s on 16 vCPUs (Intel Xeon).", "r²SCAN+SOC single point with density of states (12 atoms, 108 k-points, 864-point k-mesh for the density of states): 16 s on 16 vCPUs (AMD EPYC).", "Together these used 47 vCPU-minutes."]}}